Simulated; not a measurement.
{"series": "Ions by the loss of O from Ti(O)X2, in the gas", "what_changes": "the ligand X", "about": "These values are gathered from the members' own records, and the series may have further members that aren't given here. A pair of members is compared in the methods that have both. The methods disagree on it if two put it in opposite orders, each by more than any stated margin, and it's otherwise too close to tell if one is within that margin. Signs are counted likewise. A percentage is null where the mean size is within the margin. Agreement between methods doesn't show that they're right.", "quantities": [{"quantity": "the threshold at 0 K of dissociative attachment, with the electron on what is lost, in eV", "methods_and_checks": ["A threshold is the least energy that an electron has to bring for the parts at rest, with no barrier or resonance calculated, and a negative one means that the step gives out energy. Single points in PySCF, in a triple-zeta basis with diffuse functions (quadruple zeta for CCSD(T)), on ωB97X-D3(BJ) structures, with a shared spin–orbit shift and, unless the value is vertical, zero-point energy. A member may never have been made. Each ion has the lowest form that any start reached. Other isomers weren't searched for, and may lie lower. Thresholds of attachment aren't checked against measurements."], "members": [{"member": "e⁻ + Ti(O)H2 → TiH2 + O⁻ (X = H)", "note": "ωB97M-V is 0.66 eV from CCSD(T) for this value, so the main value is unsure. CCSD(T) is unsure, since its triples move it by 0.84 eV for this value.", "ωB97M-V": 5.25, "PBE0-D3(BJ)": 5.35, "r²SCAN-D4": 5.71, "B2GP-PLYP-D3(BJ)": 5.84, "CCSD(T)": 5.91}, {"member": "e⁻ + TiOF2 → TiF2 + O⁻ (X = F)", "note": "ωB97M-V is 0.58 eV from CCSD(T) for this value, so the main value is unsure. CCSD(T) is unsure, since its triples move it by 0.78 eV for this value.", "ωB97M-V": 5.03, "PBE0-D3(BJ)": 5.12, "r²SCAN-D4": 5.47, "B2GP-PLYP-D3(BJ)": 5.56, "CCSD(T)": 5.61}, {"member": "e⁻ + TiOCl2 → TiCl2 + O⁻ (X = Cl)", "note": "ωB97M-V is 0.65 eV from CCSD(T) for this value, so the main value is unsure. CCSD(T) is unsure, since its triples move it by 0.93 eV for this value.", "ωB97M-V": 4.8, "PBE0-D3(BJ)": 4.95, "r²SCAN-D4": 5.36, "B2GP-PLYP-D3(BJ)": 5.46, "CCSD(T)": 5.45}, {"member": "e⁻ + TiOBr2 → TiBr2 + O⁻ (X = Br)", "note": "ωB97M-V is 0.68 eV from CCSD(T) for this value, so the main value is unsure. CCSD(T) is unsure, since its triples move it by 0.97 eV for this value.", "ωB97M-V": 4.75, "PBE0-D3(BJ)": 4.91, "r²SCAN-D4": 5.34, "B2GP-PLYP-D3(BJ)": 5.47, "CCSD(T)": 5.43}, {"member": "e⁻ + TiOI2 → TiI2 + O⁻ (X = I)", "note": "ωB97M-V is 0.72 eV from CCSD(T) for this value, so the main value is unsure. CCSD(T) is unsure, since its triples move it by 1.02 eV for this value.", "ωB97M-V": 4.68, "PBE0-D3(BJ)": 4.86, "r²SCAN-D4": 5.3, "B2GP-PLYP-D3(BJ)": 5.48, "CCSD(T)": 5.4}, {"member": "e⁻ + TiO(OH)2 → Ti(OH)2 + O⁻ (X = OH, hydroxo)", "note": "ωB97M-V is 0.50 eV from CCSD(T) for this value, so the main value is unsure. CCSD(T) is unsure, since its triples move it by 0.77 eV for this value.", "ωB97M-V": 5.17, "PBE0-D3(BJ)": 5.24, "r²SCAN-D4": 5.59, "B2GP-PLYP-D3(BJ)": 5.63, "CCSD(T)": 5.67}], "agreement": {"margin": 0.05, "all methods": {"on_each_member's_sign": {"agree": 6, "disagree": 0}, "on_each_pair's_order": {"agree": 12, "disagree": 0, "too_close_to_tell": 3}}, "PBE0-D3(BJ) against ωB97M-V": {"on_each_member's_sign": {"agree": 6, "disagree": 0}, "on_each_pair's_order": {"agree": 13, "disagree": 0, "too_close_to_tell": 2}, "mean_difference": 0.125, "mean_absolute_difference_as_percent_of_the_mean_size": 2.5, "mean_absolute_difference_in_changes_between_members_as_percent_of_their_mean_size": 18.7}, "r²SCAN-D4 against ωB97M-V": {"on_each_member's_sign": {"agree": 6, "disagree": 0}, "on_each_pair's_order": {"agree": 13, "disagree": 0, "too_close_to_tell": 2}, "mean_difference": 0.515, "mean_absolute_difference_as_percent_of_the_mean_size": 10.4, "mean_absolute_difference_in_changes_between_members_as_percent_of_their_mean_size": 35.7}, "B2GP-PLYP-D3(BJ) against ωB97M-V": {"on_each_member's_sign": {"agree": 6, "disagree": 0}, "on_each_pair's_order": {"agree": 12, "disagree": 0, "too_close_to_tell": 3}, "mean_difference": 0.627, "mean_absolute_difference_as_percent_of_the_mean_size": 12.7, "mean_absolute_difference_in_changes_between_members_as_percent_of_their_mean_size": 53.9}, "CCSD(T) against ωB97M-V": {"on_each_member's_sign": {"agree": 6, "disagree": 0}, "on_each_pair's_order": {"agree": 12, "disagree": 0, "too_close_to_tell": 3}, "mean_difference": 0.632, "mean_absolute_difference_as_percent_of_the_mean_size": 12.8, "mean_absolute_difference_in_changes_between_members_as_percent_of_their_mean_size": 32.5}}}, {"quantity": "the threshold at 0 K of dissociative ionisation, in eV", "methods_and_checks": ["A threshold is the least energy that an electron has to bring for the parts at rest, with no barrier or resonance calculated, and a negative one means that the step gives out energy. Single points in PySCF, in a triple-zeta basis with diffuse functions (quadruple zeta for CCSD(T)), on ωB97X-D3(BJ) structures, with a shared spin–orbit shift and, unless the value is vertical, zero-point energy. A member may never have been made. Each ion has the lowest form that any start reached. Other isomers weren't searched for, and may lie lower. The check that follows covers only the members that are marked as within it. On 16 measured thresholds of dissociative ionisation (of halomethanes, three hydrides and three carbonyls), ωB97M-V is off by a mean of 0.25 eV (2.1%), which passes the limit of 3% that was set beforehand, as do its trends."], "members": [{"member": "e⁻ + Ti(O)H2 → TiH2⁺ (rearranged) + O + 2 e⁻ (X = H)", "note": "TiH2⁺ has 1 new H–H contact at a bonding distance (0.77 Å). So this value isn't comparable with an intact ion's. ωB97M-V is 0.79 eV from CCSD(T) for this value, so the main value is unsure. CCSD(T) is unsure, since its triples move it by 1.13 eV for this value.", "ωB97M-V": 13.62, "PBE0-D3(BJ)": 13.57, "r²SCAN-D4": 14.1, "B2GP-PLYP-D3(BJ)": 14.04, "CCSD(T)": 14.41}, {"member": "e⁻ + TiOF2 → TiF2⁺ + O + 2 e⁻ (X = F)", "note": "ωB97M-V is 0.53 eV from CCSD(T) for this value, so the main value is unsure. CCSD(T) is unsure, since its triples move it by 0.81 eV for this value.", "ωB97M-V": 14.35, "PBE0-D3(BJ)": 14.37, "r²SCAN-D4": 14.83, "B2GP-PLYP-D3(BJ)": 14.83, "CCSD(T)": 14.88}, {"member": "e⁻ + TiOBr2 → TiBr2⁺ + O + 2 e⁻ (X = Br)", "note": "ωB97M-V is 0.49 eV from CCSD(T) for this value, so the main value is unsure. CCSD(T) is unsure, since its triples move it by 0.73 eV for this value.", "ωB97M-V": 14.33, "PBE0-D3(BJ)": 14.24, "r²SCAN-D4": 14.63, "B2GP-PLYP-D3(BJ)": 14.81, "CCSD(T)": 14.82}, {"member": "e⁻ + TiOI2 → TiI2⁺ + O + 2 e⁻ (X = I)", "note": "ωB97M-V is 0.38 eV from CCSD(T) for this value, so the main value is unsure. CCSD(T) is unsure, since its triples move it by 0.67 eV for this value.", "ωB97M-V": 14.19, "PBE0-D3(BJ)": 14.06, "r²SCAN-D4": 14.42, "B2GP-PLYP-D3(BJ)": 14.59, "CCSD(T)": 14.58}], "agreement": {"margin": 0.05, "all methods": {"on_each_member's_sign": {"agree": 4, "disagree": 0}, "on_each_pair's_order": {"agree": 5, "disagree": 0, "too_close_to_tell": 1}}, "PBE0-D3(BJ) against ωB97M-V": {"on_each_member's_sign": {"agree": 4, "disagree": 0}, "on_each_pair's_order": {"agree": 5, "disagree": 0, "too_close_to_tell": 1}, "mean_difference": -0.0625, "mean_absolute_difference_as_percent_of_the_mean_size": 0.5, "mean_absolute_difference_in_changes_between_members_as_percent_of_their_mean_size": 21.0}, "r²SCAN-D4 against ωB97M-V": {"on_each_member's_sign": {"agree": 4, "disagree": 0}, "on_each_pair's_order": {"agree": 5, "disagree": 0, "too_close_to_tell": 1}, "mean_difference": 0.373, "mean_absolute_difference_as_percent_of_the_mean_size": 2.6, "mean_absolute_difference_in_changes_between_members_as_percent_of_their_mean_size": 39.9}, "B2GP-PLYP-D3(BJ) against ωB97M-V": {"on_each_member's_sign": {"agree": 4, "disagree": 0}, "on_each_pair's_order": {"agree": 5, "disagree": 0, "too_close_to_tell": 1}, "mean_difference": 0.445, "mean_absolute_difference_as_percent_of_the_mean_size": 3.2, "mean_absolute_difference_in_changes_between_members_as_percent_of_their_mean_size": 12.9}, "CCSD(T) against ωB97M-V": {"on_each_member's_sign": {"agree": 4, "disagree": 0}, "on_each_pair's_order": {"agree": 5, "disagree": 0, "too_close_to_tell": 1}, "mean_difference": 0.55, "mean_absolute_difference_as_percent_of_the_mean_size": 3.9, "mean_absolute_difference_in_changes_between_members_as_percent_of_their_mean_size": 53.2}}}, {"quantity": "the threshold at 0 K of dissociative attachment, with the electron on what remains, in eV", "methods_and_checks": ["A threshold is the least energy that an electron has to bring for the parts at rest, with no barrier or resonance calculated, and a negative one means that the step gives out energy. Single points in PySCF, in a triple-zeta basis with diffuse functions (quadruple zeta for CCSD(T)), on ωB97X-D3(BJ) structures, with a shared spin–orbit shift and, unless the value is vertical, zero-point energy. A member may never have been made. Each ion has the lowest form that any start reached. Other isomers weren't searched for, and may lie lower. Thresholds of attachment aren't checked against measurements."], "members": [{"member": "e⁻ + Ti(O)H2 → TiH2⁻ + O (X = H)", "note": "ωB97M-V is 0.53 eV from CCSD(T) for this value, so the main value is unsure. CCSD(T) is unsure, since its triples move it by 1.00 eV for this value. Its own record has more doubts.", "ωB97M-V": 6.18, "PBE0-D3(BJ)": 6.06, "r²SCAN-D4": 6.52, "B2GP-PLYP-D3(BJ)": 6.71, "CCSD(T)": 6.71}, {"member": "e⁻ + TiOF2 → TiF2⁻ + O (X = F)", "note": "ωB97M-V is 0.47 eV from CCSD(T) for this value, so the main value is unsure. CCSD(T) is unsure, since its triples move it by 0.80 eV for this value.", "ωB97M-V": 5.43, "PBE0-D3(BJ)": 5.64, "r²SCAN-D4": 6.12, "B2GP-PLYP-D3(BJ)": 5.95, "CCSD(T)": 5.91}, {"member": "e⁻ + TiOBr2 → TiBr2⁻ + O (X = Br)", "note": "The methods disagree on the spin of TiBr2⁻: in CCSD(T) the doublet, at the neutral's structure, is 0.09 eV below the relaxed quartet that is given, in electronic energy. The methods disagree on the spin of TiBr2⁻: the doublet is lower in ωB97M-V, by up to 0.08 eV. The relaxed TiBr2⁻ is taken as the quartet in every method. ωB97M-V is 0.70 eV from CCSD(T) for this value, so the main value is unsure. Its own record has more doubts.", "ωB97M-V": 4.81, "PBE0-D3(BJ)": 4.78, "r²SCAN-D4": 5.29, "B2GP-PLYP-D3(BJ)": 5.49, "CCSD(T)": 5.51}, {"member": "e⁻ + TiOI2 → TiI2⁻ + O (X = I)", "note": "ωB97M-V is 0.79 eV from CCSD(T) for this value, so the main value is unsure. CCSD(T) is unsure, since its triples move it by 1.20 eV for this value. Its own record has more doubts.", "ωB97M-V": 4.47, "PBE0-D3(BJ)": 4.52, "r²SCAN-D4": 5.02, "B2GP-PLYP-D3(BJ)": 5.29, "CCSD(T)": 5.26}], "agreement": {"margin": 0.05, "all methods": {"on_each_member's_sign": {"agree": 4, "disagree": 0}, "on_each_pair's_order": {"agree": 6, "disagree": 0}}, "PBE0-D3(BJ) against ωB97M-V": {"on_each_member's_sign": {"agree": 4, "disagree": 0}, "on_each_pair's_order": {"agree": 6, "disagree": 0}, "mean_difference": 0.0275, "mean_absolute_difference_as_percent_of_the_mean_size": 2.0, "mean_absolute_difference_in_changes_between_members_as_percent_of_their_mean_size": 18.6}, "r²SCAN-D4 against ωB97M-V": {"on_each_member's_sign": {"agree": 4, "disagree": 0}, "on_each_pair's_order": {"agree": 6, "disagree": 0}, "mean_difference": 0.515, "mean_absolute_difference_as_percent_of_the_mean_size": 9.9, "mean_absolute_difference_in_changes_between_members_as_percent_of_their_mean_size": 19.5}, "B2GP-PLYP-D3(BJ) against ωB97M-V": {"on_each_member's_sign": {"agree": 4, "disagree": 0}, "on_each_pair's_order": {"agree": 6, "disagree": 0}, "mean_difference": 0.638, "mean_absolute_difference_as_percent_of_the_mean_size": 12.2, "mean_absolute_difference_in_changes_between_members_as_percent_of_their_mean_size": 18.3}, "CCSD(T) against ωB97M-V": {"on_each_member's_sign": {"agree": 4, "disagree": 0}, "on_each_pair's_order": {"agree": 6, "disagree": 0}, "mean_difference": 0.625, "mean_absolute_difference_as_percent_of_the_mean_size": 12.0, "mean_absolute_difference_in_changes_between_members_as_percent_of_their_mean_size": 19.1}}}]}